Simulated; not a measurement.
{"material": "amorphous Ca₃₆Al₃₃Si₃₁ oxide", "family": "silicate glasses and oxynitrides", "design": {"base": "Al", "second": "Si", "second_percent": 31, "third": "Ca", "third_percent": 36, "fourth": null, "fourth_percent": 0, "nitrogen": 0}, "nominal_atomic_percent": {"Al": 13.33, "Ca": 14.55, "O": 59.6, "Si": 12.53}, "method": "One cell of this glass, which learned potentials quenched from the melt and DFT then relaxed. One cell's values scatter about the glass's. Springs kept the hot anions from pairing. So fast a quench leaves more disorder than a real glass has, and the composition may really crystallise or unmix. VASP then calculated the cells in r²SCAN+rVV10 at one k-point, without spin. A learned potential proposes how the ions follow a strain or a field, and directions in which it slides are pinned. That can leave one cell's modulus a fifth too high. The moduli are Voigt's averages, an upper bound. Neighbours are counted within 1.32 times the cation's usual distance to its three nearest anions, and their means are over the cations. The mean bond length averages each kind of bond's median. The formation energy is from the elements' crystals and molecules, with no correction. The electrons' responses are plain r²SCAN's. The spectrum is of independent electrons on a finer mesh, with the empty bands raised by HSE06's shift. Tauc's line is fitted where α is 30,000 to 200,000 per cm, and no gap is given where it ends well below the cells' lowest transitions. The index is at 633 nm, from ε∞ in a finite field, with that spectrum's dispersion.", "check_against_measurements": {"summary": "Against measurements on dense films and bulk glasses of oxides and oxynitrides, this method's mean error, and its root-mean-square error in a change, were: density 1% low and 5% (45 cases); Young's modulus 18% low and 21% (29 cases); index 1% high and 3% (34 cases); dielectric constant κ 3% low and 37% (76 cases); Tauc gap 13% low and 23% (31 cases, and 1 with no value). Over amorphous materials of all sorts, they were 1% high and 2% for 50 bond lengths, and 1% high and 13% for 53 coordination numbers. No formation energy or thermal conductivity was compared.", "properties": {"density": {"bar": "met", "least_change_taken_as_resolved": "12%"}, "Young's modulus": {"bar": "missed, with an error in a change of 21% (23% among films), against a bar of 11% and 64% for predicting no change", "least_change_taken_as_resolved": "26%"}, "refractive index": {"bar": "missed, with an error in a change of 4.1% among films, against a bar of 3.5% and 19% for predicting no change", "least_change_taken_as_resolved": "7%"}, "dielectric constant κ": {"bar": "missed, with an error in a change of 37% (45% among films), against a bar of 15% and 90% for predicting no change", "least_change_taken_as_resolved": "45%"}, "Tauc gap": {"bar": "missed, with an error in a change of 23%, against a bar of 9% and 39% for predicting no change", "least_change_taken_as_resolved": "26%"}, "mean bond length": {"bar": "missed, with an error in a change of 2.7% among films, against a bar of 2% and 22% for predicting no change", "least_change_taken_as_resolved": "4%"}, "mean coordination number": {"bar": "missed, with an error in a change of 13% (15% among films), against a bar of 10% and 69% for predicting no change", "least_change_taken_as_resolved": "17%"}}}, "atoms_in_the_cell": {"Al": 14, "Ca": 15, "O": 62, "Si": 13}, "density_g_per_cm3": 2.892, "youngs_modulus_gpa": 90.555, "mean_coordination": 4.857, "mean_bond_length_angstrom": 2.019, "formation_energy_ev_per_atom": -3.24, "static_dielectric_constant": 8.63, "refractive_index": 1.649, "tauc_gap_ev": 6.03, "bulk_modulus_gpa": 75.201, "shear_modulus_gpa": 34.848, "electronic_dielectric_constant": 2.675, "hse06_gap_between_levels_at_gamma_ev": 5.664, "failures": [], "structure_from_the_learned_potential": {"cubic_cell_side_angstrom": 11.041, "positions_angstrom": {"Al": [[4.574, 4.976, 2.053], [7.303, 5.398, 6.509], [9.172, 3.636, 6.808], [3.526, 6.383, 8.508], [6.091, 1.93, 2.483], [2.471, 8.547, 9.182], [2.038, 4.677, 10.952], [3.867, 9.513, 6.138], [3.217, 7.872, 3.44], [7.951, 0.134, 7.702], [9.109, 5.405, 4.016], [9.118, 7.88, 2.072], [5.409, 3.919, 4.674], [0.499, 2.442, 0.889]], "Ca": [[8.718, 10.185, 4.27], [4.123, 7.588, 0.641], [8.124, 7.709, 9.493], [5.377, 9.969, 8.965], [4.29, 10.497, 2.693], [5.605, 2.814, 8.166], [0.235, 6.26, 7.34], [9.469, 4.635, 9.988], [3.113, 1.58, 5.626], [1.309, 2.979, 8.222], [1.698, 4.867, 3.803], [7.137, 1.075, 10.846], [0.928, 9.563, 0.976], [6.218, 7.391, 3.779], [3.882, 2.453, 0.104]], "O": [[7.729, 2.028, 1.89], [10.494, 10.147, 10.397], [11.0, 1.105, 3.936], [0.464, 5.392, 0.151], [8.333, 6.709, 3.172], [4.752, 0.076, 5.929], [10.227, 6.795, 9.458], [1.743, 7.248, 4.041], [8.946, 5.126, 5.77], [1.553, 7.716, 10.534], [5.433, 3.582, 2.905], [7.331, 5.58, 9.717], [6.808, 9.873, 10.769], [9.869, 2.849, 0.662], [9.535, 2.205, 5.88], [5.681, 8.771, 1.868], [5.713, 2.447, 5.603], [3.093, 4.488, 1.307], [5.943, 3.344, 10.439], [9.137, 3.915, 3.123], [7.472, 0.399, 6.002], [7.92, 4.412, 0.817], [2.068, 9.86, 5.778], [5.561, 5.61, 0.762], [2.571, 10.023, 10.336], [1.064, 3.012, 2.528], [0.371, 9.512, 7.977], [10.377, 8.583, 3.36], [2.93, 5.102, 9.552], [0.021, 8.104, 5.822], [7.587, 9.416, 7.869], [1.698, 4.862, 6.342], [3.673, 4.119, 4.916], [0.903, 0.802, 1.483], [4.217, 8.789, 4.519], [2.687, 1.04, 3.496], [6.71, 0.884, 8.656], [6.138, 0.708, 3.758], [1.061, 1.781, 6.288], [1.545, 2.988, 10.662], [10.5, 7.646, 0.992], [7.339, 8.704, 5.235], [10.353, 4.069, 8.028], [9.559, 0.472, 8.306], [6.337, 5.312, 5.044], [10.514, 10.677, 5.845], [8.207, 9.542, 2.176], [3.189, 10.019, 8.013], [7.856, 7.664, 0.681], [3.429, 3.089, 7.299], [2.155, 7.346, 7.909], [4.162, 6.414, 2.958], [5.26, 8.709, 6.987], [4.285, 5.541, 7.161], [5.194, 1.124, 1.256], [7.501, 3.88, 7.4], [7.279, 6.968, 7.266], [10.758, 5.997, 4.137], [4.142, 7.783, 9.472], [3.797, 1.186, 9.32], [2.864, 8.846, 2.048], [1.141, 0.695, 8.927]], "Si": [[0.151, 6.947, 10.765], [3.251, 4.484, 6.491], [2.666, 0.083, 9.145], [6.066, 0.864, 5.374], [0.178, 7.545, 4.259], [6.619, 4.774, 10.886], [6.847, 8.451, 6.732], [7.071, 9.033, 1.085], [10.803, 10.723, 8.976], [0.603, 9.567, 6.352], [8.703, 3.314, 1.725], [1.237, 1.429, 2.97], [10.793, 1.275, 5.562]]}}, "structure_relaxed_by_dft": {"cubic_cell_side_angstrom": 11.028, "positions_angstrom": {"Al": [[4.562, 4.963, 2.047], [7.291, 5.388, 6.504], [9.164, 3.631, 6.795], [3.539, 6.385, 8.486], [6.073, 1.911, 2.482], [2.473, 8.542, 9.169], [2.04, 4.661, 10.915], [3.861, 9.498, 6.145], [3.211, 7.86, 3.449], [7.952, 0.141, 7.694], [9.089, 5.407, 4.013], [9.11, 7.878, 2.068], [5.4, 3.907, 4.661], [0.501, 2.431, 0.879]], "Ca": [[8.7, 10.185, 4.258], [4.103, 7.585, 0.641], [8.103, 7.704, 9.471], [5.374, 9.985, 8.948], [4.286, 10.476, 2.685], [5.592, 2.814, 8.166], [0.242, 6.257, 7.349], [9.441, 4.618, 9.959], [3.119, 1.567, 5.635], [1.307, 2.985, 8.21], [1.683, 4.859, 3.818], [7.13, 1.078, 10.831], [0.923, 9.546, 0.993], [6.205, 7.38, 3.776], [3.876, 2.43, 0.109]], "O": [[7.71, 2.026, 1.895], [10.478, 10.141, 10.403], [11.003, 1.089, 3.928], [0.465, 5.371, 0.128], [8.322, 6.72, 3.177], [4.754, 0.071, 5.957], [10.2, 6.788, 9.447], [1.739, 7.24, 4.044], [8.933, 5.119, 5.765], [1.543, 7.714, 10.511], [5.417, 3.565, 2.893], [7.309, 5.585, 9.696], [6.799, 9.872, 10.749], [9.854, 2.835, 0.656], [9.525, 2.209, 5.855], [5.675, 8.752, 1.863], [5.702, 2.443, 5.598], [3.1, 4.467, 1.277], [5.922, 3.346, 10.44], [9.131, 3.922, 3.113], [7.477, 0.399, 5.995], [7.909, 4.406, 0.807], [2.067, 9.86, 5.782], [5.55, 5.619, 0.768], [2.567, 10.013, 10.335], [1.065, 3.009, 2.521], [0.371, 9.504, 7.983], [10.364, 8.589, 3.363], [2.91, 5.093, 9.503], [0.018, 8.095, 5.828], [7.577, 9.416, 7.855], [1.696, 4.865, 6.339], [3.667, 4.109, 4.906], [0.922, 0.796, 1.476], [4.214, 8.779, 4.522], [2.705, 1.041, 3.5], [6.714, 0.9, 8.648], [6.115, 0.692, 3.758], [1.067, 1.785, 6.279], [1.552, 2.968, 10.637], [10.505, 7.622, 1.011], [7.312, 8.71, 5.219], [10.345, 4.065, 8.014], [9.557, 0.482, 8.301], [6.338, 5.297, 5.027], [10.498, 10.666, 5.847], [8.199, 9.542, 2.168], [3.185, 9.999, 8.012], [7.861, 7.661, 0.671], [3.426, 3.083, 7.294], [2.169, 7.349, 7.884], [4.144, 6.398, 2.959], [5.246, 8.688, 6.995], [4.297, 5.537, 7.14], [5.188, 1.101, 1.25], [7.496, 3.868, 7.397], [7.278, 6.963, 7.247], [10.738, 5.995, 4.138], [4.14, 7.771, 9.47], [3.82, 1.174, 9.312], [2.856, 8.833, 2.054], [1.144, 0.7, 8.924]], "Si": [[0.145, 6.933, 10.75], [3.25, 4.479, 6.481], [2.669, 0.086, 9.142], [6.061, 0.856, 5.378], [0.174, 7.543, 4.261], [6.602, 4.781, 10.874], [6.834, 8.446, 6.721], [7.065, 9.026, 1.076], [10.796, 10.719, 8.981], [0.601, 9.558, 6.356], [8.689, 3.308, 1.721], [1.252, 1.425, 2.966], [10.785, 1.272, 5.553]]}}, "run_times": ["melt and quench on the learned potential PET-MAD-S 1.6 (with VASP's single points, to correct its pressure), 6 runs (99 to 104 atoms): 4,645 to 6,736 s each on 4 vCPUs (AMD EPYC).", "r²SCAN+rVV10 relaxation in VASP, 6 runs (99 to 104 atoms): 375 to 4,905 s each on 16 vCPUs (AMD EPYC, Intel Xeon).", "r²SCAN response to a field in VASP, 4 runs (104 atoms): 718 to 2,121 s each on 16 vCPUs (AMD EPYC, Intel Xeon).", "r²SCAN+rVV10 force constants in VASP, 4 runs (104 atoms): 505 to 817 s each on 16 vCPUs (AMD EPYC, Intel Xeon).", "r²SCAN+rVV10 elastic constants in VASP, 6 runs (99 to 104 atoms): 692 to 1,188 s each on 16 vCPUs (AMD EPYC, Intel Xeon).", "HSE06 levels in VASP, 4 runs (104 atoms): 125 to 239 s each on 16 vCPUs (AMD EPYC, Intel Xeon).", "r²SCAN optical spectrum in VASP, 4 runs (104 atoms): 528 to 834 s each on 16 vCPUs (AMD EPYC)."]}